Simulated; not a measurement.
{"formula": "Er2Al3Si2", "space_group": "C2/m", "property": "plasma frequency and Fermi velocity", "method": {"name": "r²SCAN", "program": "Our DFT code and BoltzTraP2 26.3.1", "known_error": "In our tests on 28 metals, its plasma frequencies missed the measured ones by 13% in the median and were mostly too high, most of all in the magnets Fe and FeSn, at 1.7 and 2.6 times the measured."}, "notes": ["BoltzTraP2 interpolated the bands from 432 irreducible k-points. The sums over the Fermi surface are at 300 K, without spin–orbit coupling. The plasma frequency is Drude's, unscreened. All electrons are taken to have one mean free path λ, which isn't calculated. Correlations that make electrons heavier are left out.", "The remaining notes are on the crystal's structure and ground state.", "Er is calculated as trivalent, with its 4f electrons held in the core, so their moment and levels are left out. Its PAW file is pslibrary's, regenerated with an added f projector that was set by agreement with VASP."], "values": {"plasma_frequency_eV": 4.38, "rms_fermi_velocity_1e5_m_per_s": 7.2, "resistivity_times_mean_free_path_1e-16_ohm_m2": 19.5, "lowest_plasma_frequency_eV": 3.95, "highest_plasma_frequency_eV": 4.71, "resistivity_times_mean_free_path_along_best_axis_1e-16_ohm_m2": 17.5, "resistivity_times_mean_free_path_along_worst_axis_1e-16_ohm_m2": 22.1}, "structure": {"cell": {"a": 10.047, "b": 4.005, "c": 6.55, "beta": 100.7}, "sites": [["Er", "4i", 0.3805, 0, 0.6774], ["Al", "2a", 0, 0, 0], ["Al", "4i", 0.3058, 0, 0.1324], ["Si", "4i", 0.093, 0, 0.6401]], "relaxed_in": "r²SCAN", "starting_structure": "a measured one from the Crystallography Open Database"}, "ground_state": {"method": "r²SCAN", "program": "our DFT code", "energy_above_hull_meV_per_atom": 0, "magnetic_order_without_4f_moments": "none"}, "notes_on_the_results": {"notes": ["The plasma frequency is 4.71 eV along [101], 4.45 along b and 3.95 at 24° from c, with a root mean square of 4.38. On their own k-mesh, these sums have 0.26 states per eV and atom at the Fermi level.", "The resistivity times λ is 17.5 × 10⁻¹⁶ Ω m² along [101], 19.5 along b and 22.1 at 24° from [10−1], with a harmonic mean of 19.5."]}, "run_times": {"this_property": ["Our DFT code, r²SCAN single point with band energies, 3 runs (7 atoms, 360 k-points): from 7 s (bands at 164 k-points) to 8 s (bands at 320 k-points) on 16 vCPUs (AMD EPYC), summing to 23 s.", "BoltzTraP2, band interpolation and Boltzmann transport, 2 runs (7 atoms, 5 bands): 9 s (164 irreducible k-points) and 9 s (432 irreducible k-points) on 4 vCPUs (AMD EPYC).", "Together these used 7.3 vCPU-minutes."]}}